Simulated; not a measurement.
{"formula": "K2BaCu(NO2)6", "space_group": "Fmmm", "property": "magnetic ordering temperature, exchange couplings and magnons", "method": {"name": "r²SCAN+U (U = 3 eV on Cu) fit to collinear orders' energies, with a classical Monte Carlo", "program": "The DFT code and UppASD 6.0.2", "known_error": "Our tests had too few crystals with such spins to give its error."}, "notes": ["These values belong to the calculated collinear order, which may well not be the real one, and another order would have others.", "The couplings are from the energies of collinear orders, with the relaxed crystal held. 8 runs were made, in cells of up to 44 atoms. The k-meshes have 16 to 18 points.", "The Curie–Weiss temperature is much rougher than an ordering temperature, and can have the wrong sign where couplings compete.", "With the same couplings, quantum spins S would have mean-field and Curie–Weiss temperatures (S + 1)/S times as large as these classical ones.", "With a U the couplings and magnons may still be too strong. Classical spins order too low, which can hide that in the temperature.", "The remaining notes are on the crystal's structure and ground state.", "In our tests on ten oxides and oxychlorides of divalent Cu, the gap in r²SCAN with a U missed measured ones by 0.4 eV on average, and was from 1.0 too narrow to 0.4 too wide.", "r²SCAN+U can choose the wrong magnetic order, or give one to a crystal that really has none."], "caution": "Some of these results are doubtful; see the notes after them.", "values": {"curie_temperature_K": null}, "structure": {"cell": {"a": 10.641, "b": 10.69, "c": 11.196}, "sites": [["K", "8f", 0.25, 0.25, 0.25], ["Ba", "4a", 0, 0, 0], ["Cu", "4b", 0, 0, 0.5], ["N", "8g", 0.3088, 0, 0], ["N", "8h", 0, 0.3089, 0], ["N", "8i", 0, 0, 0.2939], ["O", "16m", 0, 0.0998, 0.2351], ["O", "16n", 0.2491, 0, 0.0955], ["O", "16o", 0.1005, 0.2494, 0]], "relaxed_in": "r²SCAN+U (U = 3 eV on Cu)", "starting_structure": "a measured one from the Crystallography Open Database"}, "ground_state": {"method": "r²SCAN+U", "program": "dft", "energy_above_hull_meV_per_atom": 156, "magnetic_order": "ferromagnetic", "kind_of_order_is_decided_in_this_method": false}, "notes_on_the_results": {"notes": ["The fit is too poor for any of the figures below to be given as a value. Such a misfit comes from couplings of more than two spins, from orbitals that are filled differently in different orders, or from longer couplings than could be fitted.", "They are fitted to E = −Σ J e·e over pairs of unit vectors, so a positive J favours parallel spins. There are 3 couplings, out to 7.7 Å, which take in those of longer bonds. Of the couplings, 2 are too small to tell from none, and taken as none. The fit misses the energies by 0.13 meV per spin, where those energies span 0.87 meV per spin. The spins are Cu 1.0 μB, by the orders' net moments.", "The chief couplings in meV, each with the first atom's number of such neighbours: Cu–Cu −0.19 (4 at 7.54 Å).", "All of one atom's couplings add up to: Cu −0.75 meV.", "Cooled in UppASD, the model ends in a spiral or canted state, 0.75 meV per spin below this order. In that state the Cu–Cu pairs at 7.54 Å that are parallel in this order have a mean cosine of −1.00.", "In a classical Monte Carlo (UppASD) the cooled state orders at 1.2 K, against 2.9 K in mean field. That state isn't the collinear order that was calculated. In one direction its order has next to no stiffness, since its layers or chains are hardly coupled or since couplings cancel, and a lone layer or chain of such spins never quite orders. So the Monte Carlo's figure is only an estimate: the temperature at which the order spreads across the finite sample that was simulated, or across one of its layers. Whether and where the real crystal orders would depend on its anisotropy and on quantum fluctuations, which are left out. The Curie–Weiss temperature is −2.9 K for these classical spins.", "The remaining notes are on the crystal's structure and ground state.", "The magnetic order is undecided, since the lowest states are too close to rank with confidence. The spins lie 7.5 Å or more apart and hardly couple, so they would be paramagnetic at all but the lowest temperatures.", "The gap depends on the order: in r²SCAN+U and on the same k-points, another state, with opposed spins and no net moment, has a gap that is 0.07 eV wider."]}, "run_times": {"this_property": ["r²SCAN+U single point, 8 runs (44 atoms, spin-polarised): from 11 s (16 k-points) to 22 s (18 k-points) on 16 vCPUs (AMD EPYC), summing to 2.2 min.", "UppASD, classical Heisenberg Monte Carlo temperature scan with the model's ground state (1 spin and 2 couplings per cell, supercells of some thousands of spins): 37 s on 16 vCPUs (Intel Xeon).", "Together these used 46 vCPU-minutes."]}}